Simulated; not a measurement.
{"formula": "C18H18AuN6NaO2S6", "space_group": "P-1", "property": "refractive index and optical absorption", "method": {"name": "r²SCAN+rVV10 by independent particles, moved to HSE06's gap, without excitons, local fields, phonons or spin–orbit coupling", "program": "dft", "known_error": "In our tests on 54 crystals with direct gaps over 1.2 eV, it missed the refractive index measured below the gap by 3% on average, while Abbe numbers were about a quarter too high, and absorption near the edge was often only half the measured."}, "notes": ["Local fields would lower the index and the absorption most for light polarised perpendicular to its layers. In our tests on four layered semiconductors, that index less the one within the layers was 0.2 to 0.6 too high, so a large birefringence may be half the real one, and a small one many times too small or of the wrong sign. If p, d or f levels of Au form a band edge, spin–orbit coupling mixes them, which can brighten a weak or forbidden transition, though not one that parity forbids, and can shrink the spread between polarisations.", "The onsets share the error of HSE06's gap. In our tests on 150 semiconductors to which it gave 1 to 4 eV, HSE06 missed the measured gap by 0.3 eV on average, and was up to about 1 eV too narrow in ionic ones.", "The remaining notes are on the crystal's structure and ground state.", "In our tests on compounds of Rh, Ir, Pd, Pt or Au with oxygen or a halogen, the gap in r²SCAN+rVV10 was typically 30 to 50% narrower than HSE06's, which may itself be too wide."], "structure": {"cell": {"a": 8.453, "b": 8.46, "c": 9.099, "alpha": 104, "beta": 95.68, "gamma": 101.73}, "sites": [["Na", "1a", 0, 0, 0], ["Au", "1b", 0, 0, 0.5], ["C", "2i", 0.0437, 0.5334, 0.7912], ["C", "2i", 0.0563, 0.3714, 0.7274], ["C", "2i", 0.1465, 0.6268, 0.9288], ["C", "2i", 0.1667, 0.2974, 0.8034], ["C", "2i", 0.2615, 0.5539, 0.0012], ["C", "2i", 0.2701, 0.3882, 0.9371], ["C", "2i", 0.2811, 0.2238, 0.3067], ["C", "2i", 0.4382, 0.7553, 0.7415], ["C", "2i", 0.4998, 0.2987, 0.5229], ["O", "2i", 0.2195, 0.1737, 0.17], ["N", "2i", 0.1565, 0.7876, 0.004], ["N", "2i", 0.3547, 0.6601, 0.1293], ["N", "2i", 0.4405, 0.2558, 0.36], ["H", "2i", 0.04, 0.4103, 0.2651], ["H", "2i", 0.2061, 0.2461, 0.3985], ["H", "2i", 0.3541, 0.3327, 0.9932], ["H", "2i", 0.3523, 0.6333, 0.7174], ["H", "2i", 0.3695, 0.8472, 0.7232], ["H", "2i", 0.3999, 0.3132, 0.5881], ["H", "2i", 0.4045, 0.5854, 0.4424], ["H", "2i", 0.447, 0.8001, 0.4497], ["H", "2i", 0.4992, 0.793, 0.8598], ["S", "2i", 0.0629, 0.7387, 0.4507], ["S", "2i", 0.1724, 0.0866, 0.7334], ["S", "2i", 0.2994, 0.8344, 0.151]], "relaxed_in": "r²SCAN+rVV10", "starting_structure": "a measured one from the Crystallography Open Database"}, "values": {"refractive_index_at_long_wavelengths": 2.03, "electronic_permittivity": 4.11, "refractive_index_at_589_nm": 2.3, "refractive_index_at_589_nm_by_polarisation": {"at 45° from c": 1.65, "at 44° from a": 2.04, "at 51° from b": 3.0}, "birefringence_at_long_wavelengths": 0.823, "birefringence_at_589_nm": 1.345, "abbe_number": null, "onset_of_direct_absorption_at_1_per_μm_eV": 2.37, "onset_above_band_gap_eV": 0.12, "onset_of_direct_absorption_at_10_per_μm_eV": 2.53, "direct_absorption_at_589_nm_per_μm": 0, "efficiency_of_an_ideal_solar_cell_0.5_μm_thick_by_direct_absorption_percent": 14.6}, "ground_state": {"method": "r²SCAN+rVV10", "program": "dft", "energy_above_hull_meV_per_atom": 202, "magnetic_order": "none"}, "notes_on_the_results": {"notes": ["Every transition is moved up by 0.72 eV, which makes the least direct gap 2.26 eV, as in HSE06. That is also its band gap.", "The transition across r²SCAN+rVV10's least direct gap, at Γ, is forbidden or nearly so: its Kane energy 2|p|²/m is under 0.01 eV. The first transition at that point whose mean Kane energy is 1 eV or more lies 0.35 eV higher.", "Some polarisation reaches 1 per μm at 2.31 eV, and at 2.75 eV all of them do, a spread of 0.44 eV. The first polarisation lies at 45° from c and the last at 40° from b, 77° apart.", "Up to 9 eV, the mean ε₂, smoothed, has 7 peaks, of which the lowest in energy and the most prominent are 5.6 at 2.7 eV, 1.9 at 3.7 eV, 3.7 at 4.4 eV and 4.3 at 5.4 eV.", "The mean index rises by 0.9637 from 656 to 486 nm, for an Abbe number of 1.4, which doesn't count, since the crystal absorbs at or near those wavelengths.", "Sunlight (AM1.5G) offers 9.7 mA/cm² above the band gap of 2.25 eV, of which a film 500 nm thick on a mirror, with no reflection at its front, absorbs 8.1. With only the radiative loss of a perfect absorber with that gap, a film's efficiency would be 14.6%."]}, "run_times": {"this_property": ["HSE06 single point with band energies (52 atoms, 18 k-points, bands at 7 k-points): 53 s on 32 vCPUs (AMD EPYC).", "r²SCAN+rVV10 single point with independent-particle optics, 2 runs (52 atoms, 36 k-points): 39 s (1 k-point for the optics, 70 empty bands) and 15 min (139 empty bands) on 16 vCPUs (AMD EPYC).", "Together these used 4.6 vCPU-hours."]}}